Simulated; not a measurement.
{"formula": "Ag(C4H4N2)(NO2)", "space_group": "C2/c", "property": "electric field gradients and quadrupole couplings", "method": {"name": "r²SCAN+rVV10", "program": "dft", "known_error": "In our tests on 74 crystals, 83 quadrupole couplings of various elements lay typically 10% from the measured ones, and within 25% four times in five, though small ones can be far off."}, "notes": ["The gradients are for atoms at rest. Vzz is the tensor's principal value of largest size. A coupling is the size of eQVzz/h, for the isotope's tabulated quadrupole moment Q (Stone, IAEA, INDC(NDS)-0833, 2021). A site's number counts its element's sites in the structure's order.", "Our tests had no ²H, and no ¹⁴N in a molecule. Where water or a CH₃, NH₃ or NH₄ group turns, a measured coupling is an average, and can be far smaller.", "The remaining notes are on the crystal's structure and ground state.", "Another structure of this formula may hold other molecules, as an isomer does, and then isn't a form of the same compound.", "r²SCAN+rVV10 puts Cu's and Ag's filled d levels too high, so such a compound's gap is typically 0.6 to 1.1 eV too narrow, and can close."], "caution": "Some of these results are doubtful; see the notes after them.", "structure": {"cell": {"a": 12.072, "b": 7.891, "c": 6.026, "beta": 96.54}, "sites": [["Ag", "4e", 0, 0.035, 0.25], ["C", "8f", 0.1676, 0.335, 0.3814], ["C", "8f", 0.242, 0.0815, 0.5049], ["O", "8f", 0.0736, 0.2503, 0.8648], ["N", "4e", 0, 0.6651, 0.25], ["N", "8f", 0.1598, 0.1663, 0.3865], ["H", "8f", 0.101, 0.4051, 0.2865], ["H", "8f", 0.2359, 0.0554, 0.0088]], "relaxed_in": "r²SCAN+rVV10", "starting_structure": "a measured one from the Crystallography Open Database"}, "values": {"sites": {"Ag": {"Vzz_1e21_V_per_m2": 20.2, "asymmetry": 0.39}, "C1": {"Vzz_1e21_V_per_m2": 3.21, "asymmetry": 0.8}, "C2": {"Vzz_1e21_V_per_m2": 3.17, "asymmetry": 0.76}, "O": {"Vzz_1e21_V_per_m2": -17.9, "asymmetry": 0.64, "isotope": "17O", "quadrupole_coupling_size_MHz": 11.1, "highest_NQR_line_MHz": 3.12}, "N1": {"Vzz_1e21_V_per_m2": -11.6, "asymmetry": 0.3, "Vzz_axis": "along b", "isotope": "14N", "quadrupole_coupling_size_MHz": 5.71, "highest_NQR_line_MHz": 4.71}, "N2": {"Vzz_1e21_V_per_m2": -8.08, "asymmetry": 0.47, "Vzz_axis": "at 59° to its shortest bond (to C)", "isotope": "14N", "quadrupole_coupling_size_MHz": 3.99, "highest_NQR_line_MHz": 3.47}, "H1": {"Vzz_1e21_V_per_m2": 2.71, "asymmetry": 0.08, "isotope": "2H", "quadrupole_coupling_size_MHz": 0.187, "highest_NQR_line_MHz": 0.144}, "H2": {"Vzz_1e21_V_per_m2": 2.76, "asymmetry": 0.06, "isotope": "2H", "quadrupole_coupling_size_MHz": 0.191, "highest_NQR_line_MHz": 0.146}}}, "ground_state": {"method": "r²SCAN+rVV10", "program": "dft", "energy_above_hull_meV_per_atom": 469, "magnetic_order": "none"}, "notes_on_the_results": {"notes": ["By Löwdin's projections, N1's p orbital along the axis of Vzz holds 1.38 electrons, and the two across it 0.93 each on average; N2's p orbital along the axis of Vzz holds 1.58 electrons, and the two across it 1.16 each on average. These counts move charge from anions to cations, so they compare only between sites with like neighbours, and to about 0.03 electron. In our tests such counts followed large changes of a gradient, but not always those of about 10%.", "Where the asymmetry is near 1, Vzz's sign and axis say little.", "The remaining notes are on the crystal's structure and ground state.", "Its volume ends 7% smaller than in the measured structure from which it began.", "Another structure of this formula, a measured one (COD 7201960) in space group Pca2_1, lies 219 meV per atom below the crystal."]}, "run_times": {"this_property": ["r²SCAN+rVV10 single point with electric field gradients (28 atoms, 126 k-points): 9 s on 16 vCPUs (AMD EPYC).", "r²SCAN+rVV10 single point (28 atoms, 126 k-points): 14 s on 16 vCPUs (AMD EPYC).", "Together these used 6.1 vCPU-minutes."]}}